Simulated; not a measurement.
{"formula": "ZnSnSbAs", "space_group": "I2_12_12_1", "property": "electronic permittivity and Born charges", "method": {"name": "HSE06 perturbation theory, with the ions held, on the structure from r²SCAN+rVV10", "program": "dft", "known_error": "In our tests of HSE06 on 19 crystals without moments, the electronic permittivity was typically 2% from the measured one, and at worst 35% too low."}, "notes": ["HSE06, or a U, can also open a gap in a crystal that is really a metal, and an insulator's response then doesn't apply to it.", "The structure's stability wasn't tested in HSE06.", "The remaining notes are on the crystal's structure and ground state.", "The ground state's two gaps alone don't show whether spin–orbit coupling has inverted the bands."], "caution": "Some of these results are doubtful; see the notes after them.", "values": {"electronic_permittivity": null, "refractive_index": null, "principal_refractive_indices": null, "birefringence": null, "reflectance_below_the_gap": null, "electronic_polarisability_Å3_per_formula_unit": null, "electronic_permittivity_tensor": null, "born_charges_e": null}, "structure": {"cell": {"a": 6.065, "b": 6.054, "c": 12.178}, "sites": [["Zn", "4c", 0, 0.25, 0.1375], ["Sn", "4c", 0, 0.25, 0.6307], ["Sb", "4b", 0.25, 0.4672, 0], ["As", "4a", 0.2314, 0, 0.25]], "relaxed_in": "r²SCAN+rVV10", "starting_structure": "a calculated one from the Open Quantum Materials Database"}, "ground_state": {"method": "r²SCAN+rVV10", "program": "dft", "energy_above_hull_meV_per_atom": 27, "magnetic_order": "none"}, "notes_on_the_results": {"notes": ["The numbers that follow are only as calculated, and are too unsure to count as results. The response to a field didn't converge with the k-points of our usual mesh, and no finer one was run.", "Electronic permittivity ε∞, with the ions held: 12.53 along a, 12.37 along b and 12.45 along c, with a mean of 12.45. Well below the gap and above the vibrations, the mean gives a refractive index of 3.529, and the birefringence is 0.023.", "Born charges in e, as means over directions: Zn +1.91 (principal values +1.75, +1.91 and +2.06), Sn +1.96 (principal values +1.69, +2.04 and +2.16), Sb −1.64 (principal values −2.50, −1.24 and −1.18), As −2.23 (principal values −2.77, −2.35 and −1.56).", "The crystal has no gap in r²SCAN+rVV10, and a separate run found one of 0.32 eV in HSE06. Band gap in HSE06, with spin–orbit coupling: 0.15 eV, against 0.32 eV without it.", "Where the gap without exact exchange is narrow or closed, as it is here, HSE06's electronic permittivity can be far off.", "The remaining notes are on the crystal's structure and ground state.", "The ground state's bands, in r²SCAN+rVV10, touch or overlap only slightly, and that functional can close a real gap."]}, "run_times": {"this_property": ["HSE06 single point (8 atoms, 32 k-points): 22 s on 16 vCPUs (AMD EPYC).", "HSE06 DFPT permittivity and Born charges with their ground state (8 atoms, 32 k-points): 19 min on 16 vCPUs (AMD EPYC).", "Together these used 5.1 vCPU-hours."]}}